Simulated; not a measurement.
{"formula": "V3W3Al", "space_group": "P-1", "property": "orbital make-up of the electronic states", "method": {"name": "r²SCAN, with Löwdin's projections of the states", "program": "our DFT code", "known_error": "In our tests on 61 crystals, our DFT code and VASP agreed within 0.05 eV on a centre and 1 point on a share nine times in ten, but another choice of orbitals often changes a share by 10 to 60% of itself, and typically moves a centre by 0.1 eV, or by 0.3 for an early metal's d and 0.7 for a metal's p."}, "notes": ["Our DFT code projects the states on free atoms' orbitals, made orthogonal by Löwdin's method, and our own script averages over energy, so counts and shares are approximate.", "A shell's centre is the mean energy of the middle 80% of its filled states, over all its element's atoms, and its marks are the means around their 10% and 90% points. Its count includes its share of the bonds, so a formally empty shell has one too.", "Energies are from the Fermi level, and states are counted down to −17 eV. A shell may have gaps between its marks, so its centre is a mean and needn't be a level. Weight in a distant band can pull a mark far out, and the centre too.", "Densities of states are of both spins, and are converged to about 5%, except beside narrow peaks and in dips. Those at the Fermi level are averaged over about 0.1 eV, so beside a steep edge they take in its tail.", "The rest of the states lies in shells that aren't named, such as most elements' outer s, or in no orbital, as between the atoms. Most metals' empty p shells aren't projected on, so their neighbours' counts and shares take in part of that weight.", "These states are calculated without spin–orbit coupling, which would split W 5d."], "caution": "The crystal's structure or ground state is in some doubt; see the notes after the results.", "structure": {"cell": {"a": 5.091, "b": 6.738, "c": 6.745, "alpha": 99.08, "beta": 101.98, "gamma": 110.57}, "sites": [["V", "2i", 0.0839, 0.4662, 0.3215], ["V", "2i", 0.2135, 0.4005, 0.961], ["V", "2i", 0.3415, 0.8109, 0.108], ["W", "2i", 0.0915, 0.9686, 0.8297], ["W", "2i", 0.2117, 0.8915, 0.4577], ["W", "2i", 0.3563, 0.324, 0.6083], ["Al", "2i", 0.4989, 0.2447, 0.2401]], "relaxed_in": "r²SCAN", "starting_structure": "a calculated one from the Alexandria database"}, "values": {"filled_shells": {"V 3d": {"electrons_per_atom": 3.9, "centre_eV": -1.44, "lower_mark_eV": -3.5, "upper_mark_eV": -0.3}, "W 5d": {"electrons_per_atom": 5.0, "centre_eV": -2.46, "lower_mark_eV": -4.6, "upper_mark_eV": -0.7}, "Al 3p": {"electrons_per_atom": 2.5, "centre_eV": -3.08, "lower_mark_eV": -5.6, "upper_mark_eV": -0.6}}, "states_at_the_fermi_level_per_eV_per_atom": 0.84, "mean_states_per_eV_per_atom_in_ranges_from_the_fermi_level": {"−1.5 to 0 eV": 1.21, "−0.3 to 0 eV": 1.01, "0 to 0.3 eV": 0.7, "0 to 1.5 eV": 0.54}, "shares_at_the_fermi_level_percent": {"V 3d": 54, "W 5d": 29, "Al 3p": 6, "the rest": 12}, "states_at_the_fermi_level_per_eV_per_atom_of_its_element": {"V 3d": 1.05, "W 5d": 0.56, "Al 3p": 0.35}}, "ground_state": {"method": "r²SCAN", "program": "our DFT code", "energy_above_hull_meV_per_atom": 111, "magnetic_order": "antiferromagnetic", "kind_of_order_is_decided_in_this_method": false}, "notes_on_the_results": {"notes": ["Within 1.5 eV of the Fermi level the density of states, per eV and atom and averaged over about 0.1 eV, is highest (1.48) at −0.85 eV. Within 1.5 eV of the Fermi level it is lowest (0.40) at +0.90 eV.", "The remaining notes are on the crystal's structure and ground state.", "The magnetic order is undecided, since the lowest states are too close to rank with confidence. DFT often gives a metal weak moments that the real one lacks, so this one's may not be real."]}, "run_times": {"this_property": ["Our DFT code, r²SCAN single point with density of states (14 atoms, 288 k-points, 1,815-point k-mesh for the density of states, spin-polarised): 13 min on 16 vCPUs (Intel Xeon)."]}}